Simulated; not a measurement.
{"formula": "DyMoO4Br", "space_group": "P-1", "property": "band gap under pressure", "method": {"name": "r²SCAN, from cells of slightly less and more volume with the shape and atoms relaxed, at 0 K", "program": "our DFT code", "known_error": "In our tests of r²SCAN on nine mostly stiff crystals without moments, the gap's dE/d ln V was on average 1.0 eV from the measured one and its dE/dP 7 meV per GPa, though a soft crystal's error per GPa can be many times that; none of those tests used our PAW files with 4f in the core."}, "notes": ["The remaining notes are on the crystal's structure and ground state.", "Dy is calculated as trivalent, with its 4f electrons held in the core, so their moment and levels are left out. Its PAW file is pslibrary's, regenerated with an added f projector that was set by agreement with VASP.", "The gap in r²SCAN is usually too narrow, but the 4f levels that are left out, above all Pr's and Tb's, can really lie inside a wide gap, and make the real one narrower still."], "caution": "Some of these results are doubtful; see the notes after them.", "values": {"gap_slope_with_pressure_meV_per_GPa": null, "gap_slope_with_log_volume_eV": null, "least_direct_gap_slope_with_log_volume_eV": null, "hydrostatic_bulk_modulus_GPa": null}, "structure": {"cell": {"a": 6.895, "b": 7.209, "c": 10.859, "alpha": 103.78, "beta": 107.73, "gamma": 94.25}, "sites": [["Dy", "2i", 0.1171, 0.3406, 0.2334], ["Dy", "2i", 0.157, 0.1112, 0.7321], ["Mo", "2i", 0.2279, 0.8151, 0.1335], ["Mo", "2i", 0.2723, 0.5898, 0.6269], ["O", "2i", 0.0956, 0.0127, 0.1814], ["O", "2i", 0.134, 0.639, 0.1997], ["O", "2i", 0.1563, 0.7855, 0.702], ["O", "2i", 0.1611, 0.7326, 0.9589], ["O", "2i", 0.1679, 0.5065, 0.4503], ["O", "2i", 0.2246, 0.4043, 0.6983], ["O", "2i", 0.462, 0.3462, 0.3311], ["O", "2i", 0.5046, 0.1205, 0.7946], ["Br", "2i", 0.2391, 0.0005, 0.4799], ["Br", "2i", 0.3136, 0.284, 0.0195]], "relaxed_in": "r²SCAN", "starting_structure": "a calculated one from the Materials Project"}, "ground_state": {"method": "r²SCAN", "program": "our DFT code", "energy_above_hull_meV_per_atom": 0, "band_gap_eV": 2.2, "magnetic_order_without_4f_moments": "none"}, "notes_on_the_results": {"notes": ["Under pressure the cell's shape doesn't follow smoothly, so the numbers that follow may be far off, and don't count as results. With 2% less and more volume (steps of 0.02 in ln V), and the shape and atoms relaxed, the pressure changes by +0.91 and −0.89 GPa, which is a bulk modulus of 45.0 GPa. Each 1% of volume changes a by 0.39%, b by 0.34% and c by 0.33%, and the angles too. The r²SCAN gap changes by −46 meV when squeezed and by +51 meV when stretched, so dE/d ln V is 2.43 eV and dE/dP is −54.0 meV per GPa. The least direct gap changes by −49 meV when squeezed and by +51 meV when stretched, so its dE/d ln V is 2.50 eV and its dE/dP is −55.6 meV per GPa.", "The remaining notes are on the crystal's structure and ground state.", "Learned potentials relaxed some other structures of this formula and put them higher, and DFT didn't calculate them, so one may still be lower."]}, "run_times": {"this_property": ["Our DFT code, r²SCAN relaxation in a fixed cell, 11 runs (28 atoms, 84 k-points): from 59 s (3 steps) to 2.5 min (7 steps) on 16 vCPUs (Intel Xeon), summing to 18 min.", "Our DFT code, r²SCAN single point with band energies, 3 runs (28 atoms, bands at 54 k-points): from 25 s (24 k-points) to 34 s (20 k-points) on 16 vCPUs (Intel Xeon), summing to 90 s.", "Together these used 5.2 vCPU-hours."]}}